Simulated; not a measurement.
{"series": "NH₃ splitting across the bonds of silicon-rich hydrogenated amorphous silicon nitride (SiN:H) with 13% H", "what_changes": "the bond", "about": "These values are gathered from the members' own records, and the series may have further members that aren't given here. A pair of members is compared in the methods that have both. The methods disagree on it if two put it in opposite orders, each by more than any stated margin, and it's otherwise too close to tell if one is within that margin. Signs are counted likewise. A percentage is null where the mean size is within the margin. Agreement between methods doesn't show that they're right.", "quantities": [{"quantity": "the lowest top over the free gas, in eV", "methods_and_checks": ["Plane-wave PAW DFT in VASP 6.6.1, at Γ, in periodic amorphous cells with no surface, which a learned potential quenched or annealed and DFT relaxed. The learned potential PET-MAD searched the bonds, and r²SCAN+rVV10 repeated a few. The other methods are single points at its structures. A molecule H–Y splits across a bond M–X, to give M–Y and X–H. It reacts, with no second one to help it, and energies have no zero-point term. A top is a path's highest saddle, and its barrier counts from the lowest minimum found before it, inside the film. A lowest value is among the few bonds that DFT repeated, and a typical one is a mean over about three near the potential's median. Energies over the free gas include the strain of making room in a cell of fixed volume, which a surface would spare, and which can outweigh the bonds' own energies in a dense film or for a large molecule. At a metal, Y usually ends among several cations, of which M is only one and needn't be the nearest, so a film's different bonds can give much the same products. In a silicate X may have no second Si, so that the reaction there cuts no bridge between two Si. These reactions missed our thin check against measurements: the lowest energies of reaction were about 1.1 eV (530%) too low, the measured ones lay between our lowest and typical ones, and one of three orders was wrong. In small molecules all four functionals put such tops about 0.2 eV (15%) under CCSD(T)'s, so their agreement doesn't bound the error. A typical value is also unsure by about 0.2 eV (11 to 27%), from the choice of bonds. In films with a metal, a harder search moved values by up to 0.4 eV (about half their size), and a large molecule's typical ones by far more."], "members": [{"member": "Si–H", "r²SCAN+rVV10": 0.71, "r²SCAN": 1.0, "rev-vdW-DF2": 0.76, "PBE0-D3(BJ)": 0.68}, {"member": "Si–N", "r²SCAN+rVV10": 0.0, "r²SCAN": 0.27, "rev-vdW-DF2": 0.14, "PBE0-D3(BJ)": -0.05}, {"member": "Si–Si", "note": "The path's stretches weren't all joined by saddles' own descents, so it may have a further hump.", "r²SCAN+rVV10": 0.47, "r²SCAN": 0.72, "rev-vdW-DF2": 0.66, "PBE0-D3(BJ)": 0.35}], "agreement": {"margin": 0.1, "all methods": {"on_each_member's_sign": {"agree": 2, "disagree": 0, "too_close_to_tell": 1}, "on_each_pair's_order": {"agree": 2, "disagree": 0, "too_close_to_tell": 1}}, "r²SCAN against r²SCAN+rVV10": {"on_each_member's_sign": {"agree": 2, "disagree": 0, "too_close_to_tell": 1}, "on_each_pair's_order": {"agree": 3, "disagree": 0}, "mean_difference": 0.27, "mean_absolute_difference_as_percent_of_the_mean_size": 68.6, "mean_absolute_difference_in_changes_between_members_as_percent_of_their_mean_size": 5.6}, "rev-vdW-DF2 against r²SCAN+rVV10": {"on_each_member's_sign": {"agree": 2, "disagree": 0, "too_close_to_tell": 1}, "on_each_pair's_order": {"agree": 2, "disagree": 0, "too_close_to_tell": 1}, "mean_difference": 0.127, "mean_absolute_difference_as_percent_of_the_mean_size": 32.2, "mean_absolute_difference_in_changes_between_members_as_percent_of_their_mean_size": 19.7}, "PBE0-D3(BJ) against r²SCAN+rVV10": {"on_each_member's_sign": {"agree": 2, "disagree": 0, "too_close_to_tell": 1}, "on_each_pair's_order": {"agree": 3, "disagree": 0}, "mean_difference": -0.0667, "mean_absolute_difference_as_percent_of_the_mean_size": 16.9, "mean_absolute_difference_in_changes_between_members_as_percent_of_their_mean_size": 12.7}}}, {"quantity": "the barrier at the bond with the lowest top, in eV", "methods_and_checks": ["Plane-wave PAW DFT in VASP 6.6.1, at Γ, in periodic amorphous cells with no surface, which a learned potential quenched or annealed and DFT relaxed. The learned potential PET-MAD searched the bonds, and r²SCAN+rVV10 repeated a few. The other methods are single points at its structures. A molecule H–Y splits across a bond M–X, to give M–Y and X–H. It reacts, with no second one to help it, and energies have no zero-point term. A top is a path's highest saddle, and its barrier counts from the lowest minimum found before it, inside the film. A lowest value is among the few bonds that DFT repeated, and a typical one is a mean over about three near the potential's median. Energies over the free gas include the strain of making room in a cell of fixed volume, which a surface would spare, and which can outweigh the bonds' own energies in a dense film or for a large molecule. At a metal, Y usually ends among several cations, of which M is only one and needn't be the nearest, so a film's different bonds can give much the same products. In a silicate X may have no second Si, so that the reaction there cuts no bridge between two Si. These reactions missed our thin check against measurements: the lowest energies of reaction were about 1.1 eV (530%) too low, the measured ones lay between our lowest and typical ones, and one of three orders was wrong. In small molecules all four functionals put such tops about 0.2 eV (15%) under CCSD(T)'s, so their agreement doesn't bound the error. A typical value is also unsure by about 0.2 eV (11 to 27%), from the choice of bonds. In films with a metal, a harder search moved values by up to 0.4 eV (about half their size), and a large molecule's typical ones by far more."], "members": [{"member": "Si–H", "r²SCAN+rVV10": 1.19, "r²SCAN": 1.21, "rev-vdW-DF2": 1.2, "PBE0-D3(BJ)": 1.19}, {"member": "Si–N", "r²SCAN+rVV10": 0.96, "r²SCAN": 0.94, "rev-vdW-DF2": 1.01, "PBE0-D3(BJ)": 0.94}, {"member": "Si–Si", "note": "The path's stretches weren't all joined by saddles' own descents, so it may have a further hump.", "r²SCAN+rVV10": 1.07, "r²SCAN": 1.05, "rev-vdW-DF2": 1.2, "PBE0-D3(BJ)": 1.01}], "agreement": {"margin": 0.1, "all methods": {"on_each_member's_sign": {"agree": 3, "disagree": 0}, "on_each_pair's_order": {"agree": 1, "disagree": 0, "too_close_to_tell": 2}}, "r²SCAN against r²SCAN+rVV10": {"on_each_member's_sign": {"agree": 3, "disagree": 0}, "on_each_pair's_order": {"agree": 3, "disagree": 0}, "mean_difference": -0.00667, "mean_absolute_difference_as_percent_of_the_mean_size": 1.9, "mean_absolute_difference_in_changes_between_members_as_percent_of_their_mean_size": 17.4}, "rev-vdW-DF2 against r²SCAN+rVV10": {"on_each_member's_sign": {"agree": 3, "disagree": 0}, "on_each_pair's_order": {"agree": 2, "disagree": 0, "too_close_to_tell": 1}, "mean_difference": 0.0633, "mean_absolute_difference_as_percent_of_the_mean_size": 5.9, "mean_absolute_difference_in_changes_between_members_as_percent_of_their_mean_size": 52.2}, "PBE0-D3(BJ) against r²SCAN+rVV10": {"on_each_member's_sign": {"agree": 3, "disagree": 0}, "on_each_pair's_order": {"agree": 2, "disagree": 0, "too_close_to_tell": 1}, "mean_difference": -0.0267, "mean_absolute_difference_as_percent_of_the_mean_size": 2.5, "mean_absolute_difference_in_changes_between_members_as_percent_of_their_mean_size": 26.1}}}, {"quantity": "the lowest energy of reaction, in eV", "methods_and_checks": ["Plane-wave PAW DFT in VASP 6.6.1, at Γ, in periodic amorphous cells with no surface, which a learned potential quenched or annealed and DFT relaxed. The learned potential PET-MAD searched the bonds, and r²SCAN+rVV10 repeated a few. The other methods are single points at its structures. A molecule H–Y splits across a bond M–X, to give M–Y and X–H. It reacts, with no second one to help it, and energies have no zero-point term. A top is a path's highest saddle, and its barrier counts from the lowest minimum found before it, inside the film. A lowest value is among the few bonds that DFT repeated, and a typical one is a mean over about three near the potential's median. Energies over the free gas include the strain of making room in a cell of fixed volume, which a surface would spare, and which can outweigh the bonds' own energies in a dense film or for a large molecule. At a metal, Y usually ends among several cations, of which M is only one and needn't be the nearest, so a film's different bonds can give much the same products. In a silicate X may have no second Si, so that the reaction there cuts no bridge between two Si. These reactions missed our thin check against measurements: the lowest energies of reaction were about 1.1 eV (530%) too low, the measured ones lay between our lowest and typical ones, and one of three orders was wrong. In small molecules all four functionals put such tops about 0.2 eV (15%) under CCSD(T)'s, so their agreement doesn't bound the error. A typical value is also unsure by about 0.2 eV (11 to 27%), from the choice of bonds. In films with a metal, a harder search moved values by up to 0.4 eV (about half their size), and a large molecule's typical ones by far more."], "members": [{"member": "Si–H", "r²SCAN+rVV10": -0.86, "r²SCAN": -0.69, "rev-vdW-DF2": -0.81, "PBE0-D3(BJ)": -0.79}, {"member": "Si–N", "r²SCAN+rVV10": -0.84, "r²SCAN": -0.54, "rev-vdW-DF2": -0.61, "PBE0-D3(BJ)": -1.0}, {"member": "Si–Si", "r²SCAN+rVV10": -2.47, "r²SCAN": -2.2, "rev-vdW-DF2": -2.22, "PBE0-D3(BJ)": -2.38}], "agreement": {"margin": 0.1, "all methods": {"on_each_member's_sign": {"agree": 3, "disagree": 0}, "on_each_pair's_order": {"agree": 2, "disagree": 1}}, "r²SCAN against r²SCAN+rVV10": {"on_each_member's_sign": {"agree": 3, "disagree": 0}, "on_each_pair's_order": {"agree": 2, "disagree": 0, "too_close_to_tell": 1}, "mean_difference": 0.247, "mean_absolute_difference_as_percent_of_the_mean_size": 17.7, "mean_absolute_difference_in_changes_between_members_as_percent_of_their_mean_size": 8.0}, "rev-vdW-DF2 against r²SCAN+rVV10": {"on_each_member's_sign": {"agree": 3, "disagree": 0}, "on_each_pair's_order": {"agree": 2, "disagree": 0, "too_close_to_tell": 1}, "mean_difference": 0.177, "mean_absolute_difference_as_percent_of_the_mean_size": 12.7, "mean_absolute_difference_in_changes_between_members_as_percent_of_their_mean_size": 12.3}, "PBE0-D3(BJ) against r²SCAN+rVV10": {"on_each_member's_sign": {"agree": 3, "disagree": 0}, "on_each_pair's_order": {"agree": 2, "disagree": 0, "too_close_to_tell": 1}, "mean_difference": 0.0, "mean_absolute_difference_as_percent_of_the_mean_size": 7.7, "mean_absolute_difference_in_changes_between_members_as_percent_of_their_mean_size": 15.3}}}, {"quantity": "a typical top over the free gas, in eV", "methods_and_checks": ["Plane-wave PAW DFT in VASP 6.6.1, at Γ, in periodic amorphous cells with no surface, which a learned potential quenched or annealed and DFT relaxed. The learned potential PET-MAD searched the bonds, and r²SCAN+rVV10 repeated a few. The other methods are single points at its structures. A molecule H–Y splits across a bond M–X, to give M–Y and X–H. It reacts, with no second one to help it, and energies have no zero-point term. A top is a path's highest saddle, and its barrier counts from the lowest minimum found before it, inside the film. A lowest value is among the few bonds that DFT repeated, and a typical one is a mean over about three near the potential's median. Energies over the free gas include the strain of making room in a cell of fixed volume, which a surface would spare, and which can outweigh the bonds' own energies in a dense film or for a large molecule. At a metal, Y usually ends among several cations, of which M is only one and needn't be the nearest, so a film's different bonds can give much the same products. In a silicate X may have no second Si, so that the reaction there cuts no bridge between two Si. These reactions missed our thin check against measurements: the lowest energies of reaction were about 1.1 eV (530%) too low, the measured ones lay between our lowest and typical ones, and one of three orders was wrong. In small molecules all four functionals put such tops about 0.2 eV (15%) under CCSD(T)'s, so their agreement doesn't bound the error. A typical value is also unsure by about 0.2 eV (11 to 27%), from the choice of bonds. In films with a metal, a harder search moved values by up to 0.4 eV (about half their size), and a large molecule's typical ones by far more."], "members": [{"member": "Si–H", "note": "It's over 3 bonds. A doubt at one of them: The path's stretches weren't all joined by saddles' own descents, so it may have a further hump.", "r²SCAN+rVV10": 1.41, "r²SCAN": 1.72, "rev-vdW-DF2": 1.44, "PBE0-D3(BJ)": 1.29}, {"member": "Si–N", "note": "It's over 3 bonds. The potential found a path of this reaction's own at only 15 of 24 random bonds. M and X stay bonded at 3 of them. A doubt at one of them: With the gas taken from the path's start, the film relaxes to a form 0.15 eV over its first, so energies over the bare film may be too high by as much, and the barrier off by as much. A doubt at one of them: The path's own end is only 0.10 eV under its top, so the way on to the products' lowest form may pass higher.", "r²SCAN+rVV10": 2.51, "r²SCAN": 2.8, "rev-vdW-DF2": 2.51, "PBE0-D3(BJ)": 2.39}, {"member": "Si–Si", "note": "It's over 3 bonds. The potential found a path of this reaction's own at only 13 of 24 random bonds. A doubt at one of them: The path's stretches weren't all joined by saddles' own descents, so it may have a further hump.", "r²SCAN+rVV10": 2.48, "r²SCAN": 2.77, "rev-vdW-DF2": 2.5, "PBE0-D3(BJ)": 2.34}], "agreement": {"margin": 0.1, "all methods": {"on_each_member's_sign": {"agree": 3, "disagree": 0}, "on_each_pair's_order": {"agree": 2, "disagree": 0, "too_close_to_tell": 1}}, "r²SCAN against r²SCAN+rVV10": {"on_each_member's_sign": {"agree": 3, "disagree": 0}, "on_each_pair's_order": {"agree": 2, "disagree": 0, "too_close_to_tell": 1}, "mean_difference": 0.297, "mean_absolute_difference_as_percent_of_the_mean_size": 13.9, "mean_absolute_difference_in_changes_between_members_as_percent_of_their_mean_size": 1.8}, "rev-vdW-DF2 against r²SCAN+rVV10": {"on_each_member's_sign": {"agree": 3, "disagree": 0}, "on_each_pair's_order": {"agree": 2, "disagree": 0, "too_close_to_tell": 1}, "mean_difference": 0.0167, "mean_absolute_difference_as_percent_of_the_mean_size": 0.8, "mean_absolute_difference_in_changes_between_members_as_percent_of_their_mean_size": 2.7}, "PBE0-D3(BJ) against r²SCAN+rVV10": {"on_each_member's_sign": {"agree": 3, "disagree": 0}, "on_each_pair's_order": {"agree": 2, "disagree": 0, "too_close_to_tell": 1}, "mean_difference": -0.127, "mean_absolute_difference_as_percent_of_the_mean_size": 5.9, "mean_absolute_difference_in_changes_between_members_as_percent_of_their_mean_size": 1.8}}}, {"quantity": "a typical barrier, in eV", "methods_and_checks": ["Plane-wave PAW DFT in VASP 6.6.1, at Γ, in periodic amorphous cells with no surface, which a learned potential quenched or annealed and DFT relaxed. The learned potential PET-MAD searched the bonds, and r²SCAN+rVV10 repeated a few. The other methods are single points at its structures. A molecule H–Y splits across a bond M–X, to give M–Y and X–H. It reacts, with no second one to help it, and energies have no zero-point term. A top is a path's highest saddle, and its barrier counts from the lowest minimum found before it, inside the film. A lowest value is among the few bonds that DFT repeated, and a typical one is a mean over about three near the potential's median. Energies over the free gas include the strain of making room in a cell of fixed volume, which a surface would spare, and which can outweigh the bonds' own energies in a dense film or for a large molecule. At a metal, Y usually ends among several cations, of which M is only one and needn't be the nearest, so a film's different bonds can give much the same products. In a silicate X may have no second Si, so that the reaction there cuts no bridge between two Si. These reactions missed our thin check against measurements: the lowest energies of reaction were about 1.1 eV (530%) too low, the measured ones lay between our lowest and typical ones, and one of three orders was wrong. In small molecules all four functionals put such tops about 0.2 eV (15%) under CCSD(T)'s, so their agreement doesn't bound the error. A typical value is also unsure by about 0.2 eV (11 to 27%), from the choice of bonds. In films with a metal, a harder search moved values by up to 0.4 eV (about half their size), and a large molecule's typical ones by far more."], "members": [{"member": "Si–H", "note": "It's over 3 bonds. A doubt at one of them: The path's stretches weren't all joined by saddles' own descents, so it may have a further hump.", "r²SCAN+rVV10": 1.43, "r²SCAN": 1.43, "rev-vdW-DF2": 1.4, "PBE0-D3(BJ)": 1.41}, {"member": "Si–N", "note": "It's over 3 bonds. The potential found a path of this reaction's own at only 15 of 24 random bonds. M and X stay bonded at 3 of them. A doubt at one of them: With the gas taken from the path's start, the film relaxes to a form 0.15 eV over its first, so energies over the bare film may be too high by as much, and the barrier off by as much. A doubt at one of them: The path's own end is only 0.10 eV under its top, so the way on to the products' lowest form may pass higher.", "r²SCAN+rVV10": 2.7, "r²SCAN": 2.71, "rev-vdW-DF2": 2.65, "PBE0-D3(BJ)": 2.65}, {"member": "Si–Si", "note": "It's over 3 bonds. The potential found a path of this reaction's own at only 13 of 24 random bonds. A doubt at one of them: The path's stretches weren't all joined by saddles' own descents, so it may have a further hump.", "r²SCAN+rVV10": 2.05, "r²SCAN": 2.05, "rev-vdW-DF2": 2.04, "PBE0-D3(BJ)": 2.01}], "agreement": {"margin": 0.1, "all methods": {"on_each_member's_sign": {"agree": 3, "disagree": 0}, "on_each_pair's_order": {"agree": 3, "disagree": 0}}, "r²SCAN against r²SCAN+rVV10": {"on_each_member's_sign": {"agree": 3, "disagree": 0}, "on_each_pair's_order": {"agree": 3, "disagree": 0}, "mean_difference": 0.00333, "mean_absolute_difference_as_percent_of_the_mean_size": 0.2, "mean_absolute_difference_in_changes_between_members_as_percent_of_their_mean_size": 0.8}, "rev-vdW-DF2 against r²SCAN+rVV10": {"on_each_member's_sign": {"agree": 3, "disagree": 0}, "on_each_pair's_order": {"agree": 3, "disagree": 0}, "mean_difference": -0.03, "mean_absolute_difference_as_percent_of_the_mean_size": 1.5, "mean_absolute_difference_in_changes_between_members_as_percent_of_their_mean_size": 3.1}, "PBE0-D3(BJ) against r²SCAN+rVV10": {"on_each_member's_sign": {"agree": 3, "disagree": 0}, "on_each_pair's_order": {"agree": 3, "disagree": 0}, "mean_difference": -0.0367, "mean_absolute_difference_as_percent_of_the_mean_size": 1.8, "mean_absolute_difference_in_changes_between_members_as_percent_of_their_mean_size": 2.4}}}, {"quantity": "a typical energy of reaction, in eV", "methods_and_checks": ["Plane-wave PAW DFT in VASP 6.6.1, at Γ, in periodic amorphous cells with no surface, which a learned potential quenched or annealed and DFT relaxed. The learned potential PET-MAD searched the bonds, and r²SCAN+rVV10 repeated a few. The other methods are single points at its structures. A molecule H–Y splits across a bond M–X, to give M–Y and X–H. It reacts, with no second one to help it, and energies have no zero-point term. A top is a path's highest saddle, and its barrier counts from the lowest minimum found before it, inside the film. A lowest value is among the few bonds that DFT repeated, and a typical one is a mean over about three near the potential's median. Energies over the free gas include the strain of making room in a cell of fixed volume, which a surface would spare, and which can outweigh the bonds' own energies in a dense film or for a large molecule. At a metal, Y usually ends among several cations, of which M is only one and needn't be the nearest, so a film's different bonds can give much the same products. In a silicate X may have no second Si, so that the reaction there cuts no bridge between two Si. These reactions missed our thin check against measurements: the lowest energies of reaction were about 1.1 eV (530%) too low, the measured ones lay between our lowest and typical ones, and one of three orders was wrong. In small molecules all four functionals put such tops about 0.2 eV (15%) under CCSD(T)'s, so their agreement doesn't bound the error. A typical value is also unsure by about 0.2 eV (11 to 27%), from the choice of bonds. In films with a metal, a harder search moved values by up to 0.4 eV (about half their size), and a large molecule's typical ones by far more."], "members": [{"member": "Si–H", "note": "It's over 3 bonds.", "r²SCAN+rVV10": -0.41, "r²SCAN": -0.23, "rev-vdW-DF2": -0.33, "PBE0-D3(BJ)": -0.39}, {"member": "Si–N", "note": "It's over 3 bonds. The potential found a path of this reaction's own at only 15 of 24 random bonds. M and X stay bonded at 3 of them. A doubt at one of them: With the gas taken from the path's start, the film relaxes to a form 0.15 eV over its first, so energies over the bare film may be too high by as much, and the barrier off by as much.", "r²SCAN+rVV10": 1.59, "r²SCAN": 1.88, "rev-vdW-DF2": 1.58, "PBE0-D3(BJ)": 1.43}, {"member": "Si–Si", "note": "It's over 3 bonds. The potential found a path of this reaction's own at only 13 of 24 random bonds.", "r²SCAN+rVV10": 0.74, "r²SCAN": 1.01, "rev-vdW-DF2": 0.92, "PBE0-D3(BJ)": 0.56}], "agreement": {"margin": 0.1, "all methods": {"on_each_member's_sign": {"agree": 3, "disagree": 0}, "on_each_pair's_order": {"agree": 3, "disagree": 0}}, "r²SCAN against r²SCAN+rVV10": {"on_each_member's_sign": {"agree": 3, "disagree": 0}, "on_each_pair's_order": {"agree": 3, "disagree": 0}, "mean_difference": 0.247, "mean_absolute_difference_as_percent_of_the_mean_size": 27.0, "mean_absolute_difference_in_changes_between_members_as_percent_of_their_mean_size": 5.5}, "rev-vdW-DF2 against r²SCAN+rVV10": {"on_each_member's_sign": {"agree": 3, "disagree": 0}, "on_each_pair's_order": {"agree": 3, "disagree": 0}, "mean_difference": 0.0833, "mean_absolute_difference_as_percent_of_the_mean_size": 9.9, "mean_absolute_difference_in_changes_between_members_as_percent_of_their_mean_size": 9.5}, "PBE0-D3(BJ) against r²SCAN+rVV10": {"on_each_member's_sign": {"agree": 3, "disagree": 0}, "on_each_pair's_order": {"agree": 3, "disagree": 0}, "mean_difference": -0.107, "mean_absolute_difference_as_percent_of_the_mean_size": 13.1, "mean_absolute_difference_in_changes_between_members_as_percent_of_their_mean_size": 10.0}}}]}